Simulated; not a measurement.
{"formula": "Y2Ni4Zn5", "space_group": "Fmmm", "property": "plasma frequency and Fermi velocity", "method": {"name": "r²SCAN", "program": "The DFT code and BoltzTraP2 26.3.1", "known_error": "In our tests on 28 metals, its plasma frequencies missed the measured ones by 13% in the median and were mostly too high, most of all in the magnets Fe and FeSn, at 1.7 and 2.6 times the measured."}, "notes": ["BoltzTraP2 interpolated the bands from 3982 irreducible k-points. The sums over the Fermi surface are at 300 K, without spin–orbit coupling. The plasma frequency is Drude's, unscreened. All electrons are taken to have one mean free path λ, which isn't calculated. Correlations that make electrons heavier are left out."], "values": {"plasma_frequency_eV": 3.32, "rms_fermi_velocity_1e5_m_per_s": 3.62, "resistivity_times_mean_free_path_1e-16_ohm_m2": 17.9, "lowest_plasma_frequency_eV": 2.64, "highest_plasma_frequency_eV": 4.1, "resistivity_times_mean_free_path_along_best_axis_1e-16_ohm_m2": 12.5, "resistivity_times_mean_free_path_along_worst_axis_1e-16_ohm_m2": 25.2}, "structure": {"cell": {"a": 5.099, "b": 8.77, "c": 15.434}, "sites": [["Y", "8i", 0, 0, 0.3582], ["Ni", "16m", 0, 0.158, 0.1279], ["Zn", "4a", 0, 0, 0], ["Zn", "8e", 0.25, 0.25, 0], ["Zn", "8f", 0.25, 0.25, 0.25]], "relaxed_in": "r²SCAN", "starting_structure": "a calculated one from the Alexandria database"}, "ground_state": {"method": "r²SCAN", "program": "dft", "energy_above_hull_meV_per_atom": 66, "magnetic_order": "none"}, "notes_on_the_results": {"notes": ["The plasma frequency is 4.10 eV along c, 3.04 along b and 2.64 along a, with a root mean square of 3.32. On their own k-mesh, these sums have 0.50 states per eV and atom at the Fermi level.", "The resistivity times λ is 12.5 × 10⁻¹⁶ Ω m² along c, 21.1 along b and 25.2 along a, with a harmonic mean of 17.9."]}, "run_times": {"this_property": ["r²SCAN single point with band energies, 12 runs (11 atoms, 288 k-points): from 14 s (bands at 88 k-points) to 57 s (bands at 1,328 k-points) on 16 vCPUs, summing to 6.3 min.", "BoltzTraP2, band interpolation and Boltzmann transport, 4 runs (11 atoms, 6 bands): from 5 s (88 irreducible k-points) to 14 s (1,513 irreducible k-points) on 4 vCPUs (AMD EPYC), summing to 30 s.", "BoltzTraP2, band interpolation and Boltzmann transport (11 atoms, 6 bands, 3,982 irreducible k-points): 59 s on 32 vCPUs (Intel Xeon).", "Together these used 2.2 vCPU-hours."]}}